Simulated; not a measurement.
{"material": "YScO₃/BiSc₀.₇₅In₀.₂₅O₃ on AgNbO₃(001)", "family": "junctions of perovskite oxides", "design": {"substrate": "AgNbO3", "face": "001", "first": "YScO3", "second": "BiSc0.75In0.25O3"}, "junction": "YScO₃/BiSc₀.₇₅In₀.₂₅O₃ on AgNbO₃(001)", "structure": "perovskite", "substrate": "AgNbO₃", "face": "(001)", "method": {"program": "dft", "version": "0.2.0 for most permittivities and relaxations of superlattices", "settings": "PAW at 520 eV. Each layer is relaxed in r²SCAN as a strained bulk crystal. Its band edges are those of a dielectric-dependent hybrid, which is PBE0 with its share of exact exchange set once to the inverse of the layer's electronic permittivity in r²SCAN. r²SCAN adds the shifts from a finer k-mesh and from spin–orbit coupling. The potentials at the atoms of an r²SCAN superlattice line up the two layers, whose middles are held while the interfaces relax, and the barriers are the mean of its two interfaces'."}, "check_against_measurements": {"summary": "The barrier for holes was compared with five measured junctions (Schafranek et al., 2011; Treske et al., 2015; Baniecki et al., 2017; Kim et al., 2019; Hoffmann et al., 2026), which are too few for a verdict. Two of the five are photoemission values that their authors think 0.3 and 0.4 eV too small, and two more junctions were left out since laboratories disagree. Its mean error was 0.58 eV in a value, more than the measured values' mean size of 0.34 eV, and 0.43 eV in a change between two junctions, which beats predicting no change (0.73 eV) only through one of the five. Two barriers calculated as 1.1 eV were measured as 0.16 and 0.30 eV, and one calculated as −0.54 eV as 0.15 eV. HSE06, which hadn't been chosen beforehand, did better on the same five, with 0.37 eV in a value and 0.16 eV in a change. The barrier for electrons did worse than predicting no change, with a mean error of 1.2 eV on six junctions, whose values were derived from valence offsets and gaps, or from tunnelling fits that their authors call underestimates (Kim et al., 2017 and 2019; Cho et al., 2021). Alloys and the gaps are unchecked.", "properties": {"barrier for holes": {"bar": "missed, with too few cases, an error in a change of 0.43 eV, against a bar of 0.35 and 0.73 for predicting no change, and an error in a value of 0.58 eV, against a bar of 0.17", "least_change_taken_as_resolved": "0.75 eV"}}, "failed": {"barrier for electrons": "an error in a change of 0.83 eV, against a bar of 0.13 and 0.27 for predicting no change"}}, "warnings": "An alloy is one small ordered cell, the interfaces are undoped, and the atoms don't vibrate. Whether a layer could be grown, or would relax its strain, separate or take another structure, is untested. Each bulk layer keeps a centre of inversion, so a ferroelectric is calculated unpolarised. The superlattice's free planes can polarise. In five junctions with a titanate, barring their moves in the plane changed the r²SCAN line-up by up to 0.05 eV. Relaxed in the DFT code's r²SCAN, eleven alloys' lattice constants lay from 0.1% below to 0.8% above the interpolated ones, so an alloy's strains can be out by that much. Two B cations in equal amounts are in rock-salt order, whose gap may be far from a random alloy's. The layers share an AO plane at one interface and a BO₂ plane at the other, and the barriers are the mean of the two. Those planes leave no charge even where the cations' valences differ, so any electron gas is left out.", "definitions": "The barrier for electrons is the second layer's conduction edge less the first's, and that for holes is the first's valence edge less the second's. Of the four methods, the last is the result, and the only one that the check against measurements speaks of. The substrate only sets the lattice in the plane. Strain is positive under tension, against a lattice that in an alloy is interpolated linearly between calculated ones.", "barriers_from_the_first_layer_into_the_second_eV": {"r²SCAN": {"electrons": -1.16, "holes": -0.483}, "HSE06": {"electrons": -1.514, "holes": -0.719}, "dielectric-dependent hybrid": {"electrons": -1.685, "holes": -0.985}, "that hybrid with spin–orbit coupling": {"electrons": -2.196, "holes": -0.952}}, "calculated_alignment": "straddling (type I)", "layers": [{"material": "YScO₃", "is_an_ordered_model_of_an_alloy": false, "strains_along_the_cell_vectors_in_the_plane_percent": [-0.34, -0.34], "principal_strains_in_the_plane_percent": [-0.34, -0.34], "strain_along_the_growth_percent": 0.64, "mean_bonds_A": {"Sc–O": 2.098}, "mean_B_O_B_angles_degrees": {"in the plane": 141.3, "across the plane": 137.2}, "electronic_permittivity_r2scan": 4.35, "share_of_exact_exchange": 0.23, "orbitals_of_the_edges_r2scan": {"valence": {"O 2p": 0.986, "Y 4d": 0.008}, "conduction": {"O 2p": 0.058, "Sc 3d": 0.835, "Y 4d": 0.106}}, "gap_eV": {"r²SCAN": 4.962, "HSE06": 6.219, "dielectric-dependent hybrid": 6.769, "that hybrid with spin–orbit coupling": 6.764}, "structure_before_relaxing_A": {"symbols": ["O", "O", "O", "O", "O", "O", "O", "O", "O", "O", "O", "O", "Sc", "Sc", "Sc", "Sc", "Y", "Y", "Y", "Y"], "cell": [[5.555, 0.0, 0.0], [0.0, 5.555, 0.0], [0.0, 0.0, 7.899166]], "positions": [[1.249875, 1.527625, -0.197475], [4.027375, 1.249875, 0.197475], [1.527625, 4.305125, -0.197475], [4.305125, 4.027375, 0.197475], [0.277756, 0.0, 1.974792], [2.499744, 2.7775, 1.974792], [1.249875, 1.527625, 4.147058], [4.027375, 1.249875, 3.752108], [1.527625, 4.305125, 4.147058], [4.305125, 4.027375, 3.752108], [-0.277756, 0.0, 5.924375], [3.055256, 2.7775, 5.924375], [0.0, 0.0, 0.0], [2.7775, 2.7775, 0.0], [0.0, 0.0, 3.949583], [2.7775, 2.7775, 3.949583], [2.7775, 0.0, 1.974792], [0.0, 2.7775, 1.974792], [2.7775, 0.0, 5.924375], [0.0, 2.7775, 5.924375]]}, "structure_after_relaxing_A": {"symbols": ["O", "O", "O", "O", "O", "O", "O", "O", "O", "O", "O", "O", "Sc", "Sc", "Sc", "Sc", "Y", "Y", "Y", "Y"], "cell": [[5.555, 0.0, 0.0], [0.0, 5.555, 0.0], [0.0, 0.0, 7.933418]], "positions": [[1.086146, 1.694257, 7.394082], [3.863646, 1.083243, 0.539336], [1.691354, 4.471757, 7.394082], [4.468854, 3.860743, 0.539336], [0.714795, 0.305791, 1.983355], [2.062705, 3.083291, 1.983355], [1.086146, 1.694257, 4.506046], [3.863646, 1.083243, 3.427373], [1.691354, 4.471757, 4.506046], [4.468854, 3.860743, 3.427373], [4.840205, -0.305791, 5.950064], [3.492295, 2.471709, 5.950064], [0.0, 0.0, -0.0], [2.7775, 2.7775, -0.0], [0.0, 0.0, 3.966709], [2.7775, 2.7775, 3.966709], [2.873725, -0.310429, 1.983355], [-0.096225, 2.467071, 1.983355], [2.681275, 0.310429, 5.950064], [0.096225, 3.087929, 5.950064]]}}, {"material": "BiSc₀.₇₅In₀.₂₅O₃", "is_an_ordered_model_of_an_alloy": true, "strains_along_the_cell_vectors_in_the_plane_percent": [-2.9, -2.9], "principal_strains_in_the_plane_percent": [-2.9, -2.9], "strain_along_the_growth_percent": 2.9, "mean_bonds_A": {"In–O": 2.151, "Sc–O": 2.102}, "mean_B_O_B_angles_degrees": {"in the plane": 141.5, "across the plane": 145.3}, "electronic_permittivity_r2scan": 5.94, "share_of_exact_exchange": 0.168, "orbitals_of_the_edges_r2scan": {"valence": {"O 2p": 0.758, "Sc 3d": 0.019, "Bi 6s": 0.192, "Bi 6p": 0.02}, "conduction": {"O 2s": 0.159, "O 2p": 0.153, "In 5s": 0.035, "Sc 4s": 0.009, "Sc 3d": 0.14, "Bi 6s": 0.008, "Bi 6p": 0.493}}, "gap_eV": {"r²SCAN": 3.319, "HSE06": 3.986, "dielectric-dependent hybrid": 4.1, "that hybrid with spin–orbit coupling": 3.615}, "structure_before_relaxing_A": {"symbols": ["O", "O", "O", "O", "O", "O", "O", "O", "O", "O", "O", "O", "In", "Sc", "Sc", "Sc", "Bi", "Bi", "Bi", "Bi"], "cell": [[5.555, 0.0, 0.0], [0.0, 5.555, 0.0], [0.0, 0.0, 8.235215]], "positions": [[1.249875, 1.527625, -0.205873], [4.027375, 1.249875, 0.205873], [1.527625, 4.305125, -0.205873], [4.305125, 4.027375, 0.205873], [0.27776, 0.0, 2.058804], [2.49974, 2.7775, 2.058804], [1.249875, 1.527625, 4.323481], [4.027375, 1.249875, 3.911734], [1.527625, 4.305125, 4.323481], [4.305125, 4.027375, 3.911734], [-0.27776, 0.0, 6.176411], [3.05526, 2.7775, 6.176411], [0.0, 0.0, 0.0], [2.7775, 2.7775, 0.0], [0.0, 0.0, 4.117607], [2.7775, 2.7775, 4.117607], [2.7775, 0.0, 2.058804], [0.0, 2.7775, 2.058804], [2.7775, 0.0, 6.176411], [0.0, 2.7775, 6.176411]]}, "structure_after_relaxing_A": {"symbols": ["O", "O", "O", "O", "O", "O", "O", "O", "O", "O", "O", "O", "In", "Sc", "Sc", "Sc", "Bi", "Bi", "Bi", "Bi"], "cell": [[5.555, 0.0, 0.0], [0.0, 5.555, 0.0], [0.007357, -0.006928, 8.325603]], "positions": [[1.055799, 1.74161, 7.824919], [3.774362, 1.061867, 0.490956], [1.787995, 4.486206, 7.834647], [4.506558, 3.806462, 0.500684], [0.641195, 0.15693, 2.123668], [2.157346, 2.934416, 2.086435], [1.036955, 1.722909, 4.619237], [3.819187, 1.0562, 3.702218], [1.74317, 4.491873, 4.623384], [4.525402, 3.825164, 3.706366], [4.921162, -0.163857, 6.201935], [3.40501, 2.613657, 6.239168], [0.0, 0.0, -0.0], [2.7775, 2.7775, -0.0], [0.003678, -0.003464, 4.162801], [2.781178, 2.774036, 4.162801], [2.844211, -0.215203, 2.100287], [-0.055036, 2.570497, 2.107864], [2.718145, 0.208276, 6.225316], [0.062392, 2.977576, 6.217739]]}}], "superlattice": {"thicknesses_A": {"BiSc₀.₇₅In₀.₂₅O₃": 22.9, "YScO₃": 25.8}, "atoms_held": [1, 3, 6, 8, 11, 14, 17, 20, 23, 26, 29, 31, 34, 36, 39, 42, 45, 48, 51, 53, 56, 59, 63, 66, 70, 73, 76, 79, 82, 85, 89, 92, 95, 98, 102, 105, 108, 111, 115, 118], "structure_before_relaxing_A": {"symbols": ["O", "O", "O", "O", "O", "O", "O", "O", "O", "O", "O", "O", "O", "O", "O", "O", "O", "O", "O", "O", "O", "O", "O", "O", "O", "O", "O", "O", "O", "O", "O", "O", "O", "In", "In", "In", "Sc", "Sc", "Sc", "Sc", "Sc", "Sc", "Sc", "Sc", "Bi", "Bi", "Bi", "Bi", "Bi", "Bi", "Bi", "Bi", "Bi", "Bi", "Bi", "O", "O", "O", "O", "O", "O", "O", "O", "O", "O", "O", "O", "O", "O", "O", "O", "O", "O", "O", "O", "O", "O", "O", "O", "O", "O", "O", "O", "O", "O", "O", "O", "O", "O", "O", "O", "O", "O", "O", "Sc", "Sc", "Sc", "Sc", "Sc", "Sc", "Sc", "Sc", "Sc", "Sc", "Sc", "Sc", "Sc", "Y", "Y", "Y", "Y", "Y", "Y", "Y", "Y", "Y", "Y", "Y", "Y", "Y"], "cell": [[5.555, 0.0, 0.0], [0.0, 5.555, 0.0], [0.020232, -0.019052, 48.679017]], "positions": [[1.068674, 1.729486, 48.178333], [1.055799, 1.74161, 7.824919], [1.063156, 1.734682, 16.150522], [3.781719, 1.054939, 8.816559], [3.789076, 1.048011, 17.142162], [1.80087, 4.474082, 48.188061], [1.787995, 4.486206, 7.834647], [1.795352, 4.479278, 16.16025], [4.513915, 3.799534, 8.826287], [4.521272, 3.792606, 17.15189], [0.641195, 0.15693, 2.123668], [0.648552, 0.150002, 10.449271], [0.655909, 0.143074, 18.774874], [2.157346, 2.934416, 2.086435], [2.164703, 2.927488, 10.412038], [2.17206, 2.92056, 18.737641], [1.036955, 1.722909, 4.619237], [1.044312, 1.715981, 12.94484], [1.051669, 1.709053, 21.270443], [3.819187, 1.0562, 3.702218], [3.826544, 1.049272, 12.027821], [3.833901, 1.042344, 20.353424], [1.74317, 4.491873, 4.623384], [1.750527, 4.484945, 12.948987], [1.757884, 4.478017, 21.27459], [4.525402, 3.825164, 3.706366], [4.532759, 3.818236, 12.031969], [4.540116, 3.811308, 20.357572], [4.921162, 5.391143, 6.201935], [4.928519, 5.384215, 14.527538], [3.40501, 2.613657, 6.239168], [3.412367, 2.606729, 14.564771], [3.419724, 2.599801, 22.890374], [0.0, -0.0, 0.0], [0.007357, 5.548072, 8.325603], [0.014714, 5.541144, 16.651206], [2.784857, 2.770572, 8.325603], [2.792214, 2.763644, 16.651206], [0.003678, 5.551536, 4.162801], [0.011035, 5.544608, 12.488404], [0.018392, 5.53768, 20.814007], [2.781178, 2.774036, 4.162801], [2.788535, 2.767108, 12.488404], [2.795892, 2.76018, 20.814007], [2.844211, 5.339797, 2.100287], [2.851568, 5.332869, 10.42589], [2.858925, 5.325941, 18.751493], [5.499964, 2.570497, 2.107864], [5.507321, 2.563569, 10.433467], [5.514678, 2.556641, 18.75907], [2.718145, 0.208276, 6.225316], [2.725502, 0.201348, 14.550919], [0.062392, 2.977576, 6.217739], [0.069749, 2.970648, 14.543342], [0.077106, 2.96372, 22.868945], [1.106378, 1.675205, 24.339426], [1.106378, 1.675205, 32.272844], [1.106378, 1.675205, 40.206262], [3.883878, 1.064191, 25.418098], [3.883878, 1.064191, 33.351516], [3.883878, 1.064191, 41.284934], [3.863646, 1.083243, 0.539336], [1.711586, 4.452705, 24.339426], [1.711586, 4.452705, 32.272844], [1.711586, 4.452705, 40.206262], [4.489086, 3.841691, 25.418098], [4.489086, 3.841691, 33.351516], [4.489086, 3.841691, 41.284934], [4.468854, 3.860743, 0.539336], [0.735027, 0.286739, 26.862117], [0.735027, 0.286739, 34.795535], [0.735027, 0.286739, 42.728953], [2.082937, 3.064239, 26.862117], [2.082937, 3.064239, 34.795535], [2.082937, 3.064239, 42.728953], [1.106378, 1.675205, 29.384808], [1.106378, 1.675205, 37.318226], [1.106378, 1.675205, 45.251644], [3.883878, 1.064191, 28.306135], [3.883878, 1.064191, 36.239553], [3.883878, 1.064191, 44.172971], [1.711586, 4.452705, 29.384808], [1.711586, 4.452705, 37.318226], [1.711586, 4.452705, 45.251644], [4.489086, 3.841691, 28.306135], [4.489086, 3.841691, 36.239553], [4.489086, 3.841691, 44.172971], [4.860437, 5.230157, 22.895408], [4.860437, 5.230157, 30.828826], [4.860437, 5.230157, 38.762244], [4.860437, 5.230157, 46.695662], [3.512527, 2.452657, 30.828826], [3.512527, 2.452657, 38.762244], [3.512527, 2.452657, 46.695662], [0.020232, 5.535948, 24.878762], [0.020232, 5.535948, 32.81218], [0.020232, 5.535948, 40.745598], [2.797732, 2.758448, 24.878762], [2.797732, 2.758448, 32.81218], [2.797732, 2.758448, 40.745598], [2.7775, 2.7775, -0.0], [0.020232, 5.535948, 28.845471], [0.020232, 5.535948, 36.778889], [0.020232, 5.535948, 44.712307], [2.797732, 2.758448, 28.845471], [2.797732, 2.758448, 36.778889], [2.797732, 2.758448, 44.712307], [2.893957, 5.225519, 26.862117], [2.893957, 5.225519, 34.795535], [2.893957, 5.225519, 42.728953], [5.479007, 2.448019, 26.862117], [5.479007, 2.448019, 34.795535], [5.479007, 2.448019, 42.728953], [2.701507, 0.291377, 22.895408], [2.701507, 0.291377, 30.828826], [2.701507, 0.291377, 38.762244], [2.701507, 0.291377, 46.695662], [0.116457, 3.068877, 30.828826], [0.116457, 3.068877, 38.762244], [0.116457, 3.068877, 46.695662]]}, "structure_after_relaxing_A": {"symbols": ["O", "O", "O", "O", "O", "O", "O", "O", "O", "O", "O", "O", "O", "O", "O", "O", "O", "O", "O", "O", "O", "O", "O", "O", "O", "O", "O", "O", "O", "O", "O", "O", "O", "In", "In", "In", "Sc", "Sc", "Sc", "Sc", "Sc", "Sc", "Sc", "Sc", "Bi", "Bi", "Bi", "Bi", "Bi", "Bi", "Bi", "Bi", "Bi", "Bi", "Bi", "O", "O", "O", "O", "O", "O", "O", "O", "O", "O", "O", "O", "O", "O", "O", "O", "O", "O", "O", "O", "O", "O", "O", "O", "O", "O", "O", "O", "O", "O", "O", "O", "O", "O", "O", "O", "O", "O", "O", "Sc", "Sc", "Sc", "Sc", "Sc", "Sc", "Sc", "Sc", "Sc", "Sc", "Sc", "Sc", "Sc", "Y", "Y", "Y", "Y", "Y", "Y", "Y", "Y", "Y", "Y", "Y", "Y", "Y"], "cell": [[5.555, 0.0, 0.0], [0.0, 5.555, 0.0], [0.020232, -0.019052, 48.679017]], "positions": [[1.15654, 1.658511, 48.112802], [1.055799, 1.74161, 7.824919], [1.064548, 1.733467, 16.158336], [3.781719, 1.054939, 8.816559], [3.791069, 1.048525, 17.157108], [1.717533, 4.39362, 48.107482], [1.787995, 4.486206, 7.834647], [1.792982, 4.474602, 16.151917], [4.513915, 3.799534, 8.826287], [4.537082, 3.780795, 17.135439], [0.635754, 0.142842, 2.129193], [0.648552, 0.150002, 10.449271], [0.660604, 0.148899, 18.788398], [2.165956, 2.925744, 2.100449], [2.164703, 2.927488, 10.412038], [2.173405, 2.910015, 18.741431], [1.043618, 1.716829, 4.62993], [1.044312, 1.715981, 12.94484], [1.155056, 1.628733, 21.36514], [3.804774, 1.042834, 3.721712], [3.826544, 1.049272, 12.027821], [3.817687, 1.01194, 20.398191], [1.73882, 4.487021, 4.633327], [1.750527, 4.484945, 12.948987], [1.775712, 4.480495, 21.321583], [4.540693, 3.814878, 3.722383], [4.532759, 3.818236, 12.031969], [4.587325, 3.772033, 20.368199], [4.921836, 5.392428, 6.205957], [4.928519, 5.384215, 14.527538], [3.406402, 2.615234, 6.243874], [3.412367, 2.606729, 14.564771], [3.440119, 2.481648, 22.837642], [-0.014573, 0.019143, 0.003944], [0.007357, 5.548072, 8.325603], [0.017353, 5.538944, 16.657223], [2.784857, 2.770572, 8.325603], [2.794167, 2.767941, 16.652915], [0.000785, 5.552656, 4.174762], [0.011035, 5.544608, 12.488404], [0.019356, 5.518573, 20.869077], [2.786286, 2.775027, 4.173108], [2.788535, 2.767108, 12.488404], [2.809059, 2.790448, 20.816062], [2.829445, 5.350087, 2.12173], [2.851568, 5.332869, 10.42589], [2.853249, 5.34985, 18.780783], [5.524448, 2.583914, 2.124793], [5.507321, 2.563569, 10.433467], [5.520639, 2.548336, 18.733061], [2.716792, 0.211613, 6.228723], [2.725502, 0.201348, 14.550919], [0.065459, 2.980547, 6.221884], [0.069749, 2.970648, 14.543342], [0.094049, 2.943788, 22.836704], [1.157134, 1.660648, 24.326971], [1.106378, 1.675205, 32.272844], [1.105413, 1.675892, 40.203886], [3.959789, 1.114832, 25.412912], [3.883878, 1.064191, 33.351516], [3.882539, 1.062579, 41.276661], [3.700339, 0.979812, 0.461674], [1.857864, 4.553132, 24.422245], [1.711586, 4.452705, 32.272844], [1.712023, 4.453028, 40.204681], [4.509494, 3.864116, 25.434354], [4.489086, 3.841691, 33.351516], [4.48979, 3.840106, 41.274484], [4.588123, 3.725452, 0.462043], [0.749823, 0.288952, 26.855145], [0.735027, 0.286739, 34.795535], [0.736963, 0.288436, 42.720259], [2.091536, 3.062359, 26.849207], [2.082937, 3.064239, 34.795535], [2.080908, 3.063505, 42.724458], [1.103414, 1.677034, 29.373855], [1.106378, 1.675205, 37.318226], [1.111969, 1.669065, 45.253184], [3.889809, 1.069724, 28.288163], [3.883878, 1.064191, 36.239553], [3.88777, 1.072812, 44.156541], [1.702497, 4.445301, 29.392871], [1.711586, 4.452705, 37.318226], [1.704971, 4.446981, 45.243249], [4.487147, 3.845058, 28.303601], [4.489086, 3.841691, 36.239553], [4.48063, 3.84797, 44.151707], [4.900925, 5.398107, 22.850502], [4.858819, 5.23133, 30.826081], [4.860437, 5.230157, 38.762244], [4.832872, 5.214971, 46.652914], [3.51136, 2.451022, 30.824008], [3.512527, 2.452657, 38.762244], [3.523544, 2.446841, 46.699423], [0.056611, 5.505327, 24.870338], [0.020232, 5.535948, 32.81218], [0.020063, 5.536056, 40.740507], [2.819683, 2.778861, 24.892845], [2.797732, 2.758448, 32.81218], [2.796808, 2.757947, 40.74199], [2.795225, 2.789782, -0.016793], [0.021005, 5.532494, 28.841173], [0.020232, 5.535948, 36.778889], [0.019381, 5.535592, 44.694681], [2.798591, 2.764355, 28.840412], [2.797732, 2.758448, 36.778889], [2.798999, 2.759468, 44.70401], [2.906727, 5.241113, 26.814264], [2.893957, 5.225519, 34.795535], [2.89447, 5.225276, 42.721387], [5.476862, 2.435588, 26.876613], [5.479007, 2.448019, 34.795535], [5.476499, 2.44945, 42.718826], [2.721335, 0.294442, 22.832899], [2.700008, 0.289863, 30.826571], [2.701507, 0.291377, 38.762244], [2.688659, 0.297659, 46.690902], [0.117588, 3.068552, 30.826016], [0.116457, 3.068877, 38.762244], [0.129629, 3.075956, 46.699279]]}}, "run_times": ["r²SCAN relaxation of a strained layer in the DFT code, 4 runs (20 atoms): 37 to 108 s each on 16 vCPUs (AMD EPYC, Intel Xeon).", "r²SCAN bands and permittivity of a strained layer in the DFT code, 2 runs (20 atoms): 83 to 162 s each on 16 vCPUs (Intel Xeon).", "r²SCAN, HSE06, dielectric-dependent hybrid and spin–orbit levels of a strained layer in the DFT code, 2 runs (20 atoms): 87 to 225 s each on 16 vCPUs (AMD EPYC, Intel Xeon).", "r²SCAN relaxation of the superlattice (120 atoms): 247 s on 16 vCPUs (AMD EPYC)."]}